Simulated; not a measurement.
{"formula": "SiO2", "space_group": "P1", "property": "electric field gradients and quadrupole couplings", "method": {"name": "r²SCAN", "program": "dft", "known_error": "In our tests on 74 crystals, 83 quadrupole couplings of various elements lay typically 10% from the measured ones, and within 25% four times in five, though small ones can be far off."}, "notes": ["The gradients are for atoms at rest. Vzz is the tensor's principal value of largest size. A coupling is the size of eQVzz/h, for the isotope's tabulated quadrupole moment Q (Stone, IAEA, INDC(NDS)-0833, 2021). A site's number counts its element's sites in the structure's order.", "The remaining notes are on the crystal's structure and ground state.", "The gap in r²SCAN is typically 20 to 30% too narrow, by our tests."], "caution": "Some of these results are doubtful; see the notes after them.", "values": {"sites": {"Si1": {"Vzz_1e21_V_per_m2": -0.42, "asymmetry": 0.69}, "Si2": {"Vzz_1e21_V_per_m2": -0.25, "asymmetry": 0.87}, "Si3": {"Vzz_1e21_V_per_m2": -0.21, "asymmetry": 0.61}, "Si4": {"Vzz_1e21_V_per_m2": 0.27, "asymmetry": 0.34}, "Si5": {"Vzz_1e21_V_per_m2": -0.41, "asymmetry": 0.24}, "Si6": {"Vzz_1e21_V_per_m2": -0.36, "asymmetry": 0.62}, "Si7": {"Vzz_1e21_V_per_m2": -0.085, "asymmetry": 0.84}, "Si8": {"Vzz_1e21_V_per_m2": -0.21, "asymmetry": 0.49}, "Si9": {"Vzz_1e21_V_per_m2": 0.18, "asymmetry": 0.43}, "Si10": {"Vzz_1e21_V_per_m2": -0.084, "asymmetry": 0.97}, "Si11": {"Vzz_1e21_V_per_m2": -0.39, "asymmetry": 0.16}, "Si12": {"Vzz_1e21_V_per_m2": -0.5, "asymmetry": 0.45}, "Si13": {"Vzz_1e21_V_per_m2": -0.45, "asymmetry": 0.42}, "Si14": {"Vzz_1e21_V_per_m2": -0.47, "asymmetry": 0.5}, "Si15": {"Vzz_1e21_V_per_m2": 0.31, "asymmetry": 0.49}, "Si16": {"Vzz_1e21_V_per_m2": 0.27, "asymmetry": 0.9}, "Si17": {"Vzz_1e21_V_per_m2": 0.34, "asymmetry": 0.71}, "Si18": {"Vzz_1e21_V_per_m2": -0.27, "asymmetry": 0.59}, "Si19": {"Vzz_1e21_V_per_m2": -0.43, "asymmetry": 0.38}, "Si20": {"Vzz_1e21_V_per_m2": -0.39, "asymmetry": 0.81}, "Si21": {"Vzz_1e21_V_per_m2": -0.31, "asymmetry": 0.69}, "Si22": {"Vzz_1e21_V_per_m2": 0.187, "asymmetry": 0.96}, "Si23": {"Vzz_1e21_V_per_m2": -0.26, "asymmetry": 0.92}, "Si24": {"Vzz_1e21_V_per_m2": -0.35, "asymmetry": 0.97}, "O1": {"Vzz_1e21_V_per_m2": 9.39, "asymmetry": 0.16, "Vzz_axis": "at 15° to its shortest bond (to Si)", "isotope": "17O", "quadrupole_coupling_size_MHz": 5.81, "highest_NQR_line_MHz": 1.73}, "O2": {"Vzz_1e21_V_per_m2": 9.22, "asymmetry": 0.18, "Vzz_axis": "at 16° to its shortest bond (to Si)", "isotope": "17O", "quadrupole_coupling_size_MHz": 5.71, "highest_NQR_line_MHz": 1.7}, "O3": {"Vzz_1e21_V_per_m2": 9.35, "asymmetry": 0.12, "Vzz_axis": "at 15° to its shortest bond (to Si)", "isotope": "17O", "quadrupole_coupling_size_MHz": 5.79, "highest_NQR_line_MHz": 1.73}, "O4": {"Vzz_1e21_V_per_m2": 8.98, "asymmetry": 0.23, "Vzz_axis": "at 19° to its shortest bond (to Si)", "isotope": "17O", "quadrupole_coupling_size_MHz": 5.56, "highest_NQR_line_MHz": 1.65}, "O5": {"Vzz_1e21_V_per_m2": 9.13, "asymmetry": 0.18, "Vzz_axis": "at 18° to its shortest bond (to Si)", "isotope": "17O", "quadrupole_coupling_size_MHz": 5.65, "highest_NQR_line_MHz": 1.68}, "O6": {"Vzz_1e21_V_per_m2": 9.37, "asymmetry": 0.15, "Vzz_axis": "at 15° to its shortest bond (to Si)", "isotope": "17O", "quadrupole_coupling_size_MHz": 5.8, "highest_NQR_line_MHz": 1.73}, "O7": {"Vzz_1e21_V_per_m2": 9.21, "asymmetry": 0.16, "Vzz_axis": "at 17° to its shortest bond (to Si)", "isotope": "17O", "quadrupole_coupling_size_MHz": 5.7, "highest_NQR_line_MHz": 1.7}, "O8": {"Vzz_1e21_V_per_m2": 9.24, "asymmetry": 0.15, "Vzz_axis": "at 16° to its shortest bond (to Si)", "isotope": "17O", "quadrupole_coupling_size_MHz": 5.72, "highest_NQR_line_MHz": 1.71}, "O9": {"Vzz_1e21_V_per_m2": 9.29, "asymmetry": 0.18, "Vzz_axis": "at 16° to its shortest bond (to Si)", "isotope": "17O", "quadrupole_coupling_size_MHz": 5.75, "highest_NQR_line_MHz": 1.72}, "O10": {"Vzz_1e21_V_per_m2": 9.16, "asymmetry": 0.19, "Vzz_axis": "at 17° to its shortest bond (to Si)", "isotope": "17O", "quadrupole_coupling_size_MHz": 5.67, "highest_NQR_line_MHz": 1.69}, "O11": {"Vzz_1e21_V_per_m2": 9.24, "asymmetry": 0.19, "Vzz_axis": "at 17° to its shortest bond (to Si)", "isotope": "17O", "quadrupole_coupling_size_MHz": 5.72, "highest_NQR_line_MHz": 1.7}, "O12": {"Vzz_1e21_V_per_m2": 8.98, "asymmetry": 0.22, "Vzz_axis": "at 18° to its shortest bond (to Si)", "isotope": "17O", "quadrupole_coupling_size_MHz": 5.56, "highest_NQR_line_MHz": 1.65}, "O13": {"Vzz_1e21_V_per_m2": 9.6, "asymmetry": 0.09, "Vzz_axis": "towards a neighbouring Si", "isotope": "17O", "quadrupole_coupling_size_MHz": 5.94, "highest_NQR_line_MHz": 1.78}, "O14": {"Vzz_1e21_V_per_m2": 9.37, "asymmetry": 0.1, "Vzz_axis": "at 14° to its shortest bond (to Si)", "isotope": "17O", "quadrupole_coupling_size_MHz": 5.8, "highest_NQR_line_MHz": 1.74}, "O15": {"Vzz_1e21_V_per_m2": 9.33, "asymmetry": 0.1, "Vzz_axis": "at 15° to its shortest bond (to Si)", "isotope": "17O", "quadrupole_coupling_size_MHz": 5.77, "highest_NQR_line_MHz": 1.73}, "O16": {"Vzz_1e21_V_per_m2": 9.13, "asymmetry": 0.2, "Vzz_axis": "at 17° to its shortest bond (to Si)", "isotope": "17O", "quadrupole_coupling_size_MHz": 5.65, "highest_NQR_line_MHz": 1.68}, "O17": {"Vzz_1e21_V_per_m2": 9.43, "asymmetry": 0.13, "Vzz_axis": "at 14° to its shortest bond (to Si)", "isotope": "17O", "quadrupole_coupling_size_MHz": 5.84, "highest_NQR_line_MHz": 1.74}, "O18": {"Vzz_1e21_V_per_m2": 9.23, "asymmetry": 0.18, "Vzz_axis": "at 16° to its shortest bond (to Si)", "isotope": "17O", "quadrupole_coupling_size_MHz": 5.71, "highest_NQR_line_MHz": 1.7}, "O19": {"Vzz_1e21_V_per_m2": 9.46, "asymmetry": 0.11, "Vzz_axis": "at 14° to its shortest bond (to Si)", "isotope": "17O", "quadrupole_coupling_size_MHz": 5.85, "highest_NQR_line_MHz": 1.75}, "O20": {"Vzz_1e21_V_per_m2": 9.18, "asymmetry": 0.17, "Vzz_axis": "at 17° to its shortest bond (to Si)", "isotope": "17O", "quadrupole_coupling_size_MHz": 5.68, "highest_NQR_line_MHz": 1.7}, "O21": {"Vzz_1e21_V_per_m2": 9.1, "asymmetry": 0.19, "Vzz_axis": "at 18° to its shortest bond (to Si)", "isotope": "17O", "quadrupole_coupling_size_MHz": 5.63, "highest_NQR_line_MHz": 1.68}, "O22": {"Vzz_1e21_V_per_m2": 8.9, "asymmetry": 0.23, "Vzz_axis": "at 20° to its shortest bond (to Si)", "isotope": "17O", "quadrupole_coupling_size_MHz": 5.51, "highest_NQR_line_MHz": 1.64}, "O23": {"Vzz_1e21_V_per_m2": 9.16, "asymmetry": 0.17, "Vzz_axis": "at 17° to its shortest bond (to Si)", "isotope": "17O", "quadrupole_coupling_size_MHz": 5.67, "highest_NQR_line_MHz": 1.69}, "O24": {"Vzz_1e21_V_per_m2": 9.02, "asymmetry": 0.2, "Vzz_axis": "at 19° to its shortest bond (to Si)", "isotope": "17O", "quadrupole_coupling_size_MHz": 5.59, "highest_NQR_line_MHz": 1.66}, "O25": {"Vzz_1e21_V_per_m2": 9.32, "asymmetry": 0.16, "Vzz_axis": "at 15° to its shortest bond (to Si)", "isotope": "17O", "quadrupole_coupling_size_MHz": 5.77, "highest_NQR_line_MHz": 1.72}, "O26": {"Vzz_1e21_V_per_m2": 9.53, "asymmetry": 0.11, "Vzz_axis": "at 13° to its shortest bond (to Si)", "isotope": "17O", "quadrupole_coupling_size_MHz": 5.9, "highest_NQR_line_MHz": 1.77}, "O27": {"Vzz_1e21_V_per_m2": 9.02, "asymmetry": 0.23, "Vzz_axis": "at 19° to its shortest bond (to Si)", "isotope": "17O", "quadrupole_coupling_size_MHz": 5.58, "highest_NQR_line_MHz": 1.66}, "O28": {"Vzz_1e21_V_per_m2": 9.33, "asymmetry": 0.16, "Vzz_axis": "at 15° to its shortest bond (to Si)", "isotope": "17O", "quadrupole_coupling_size_MHz": 5.77, "highest_NQR_line_MHz": 1.72}, "O29": {"Vzz_1e21_V_per_m2": 9.21, "asymmetry": 0.17, "Vzz_axis": "at 16° to its shortest bond (to Si)", "isotope": "17O", "quadrupole_coupling_size_MHz": 5.7, "highest_NQR_line_MHz": 1.7}, "O30": {"Vzz_1e21_V_per_m2": 9.37, "asymmetry": 0.14, "Vzz_axis": "at 15° to its shortest bond (to Si)", "isotope": "17O", "quadrupole_coupling_size_MHz": 5.8, "highest_NQR_line_MHz": 1.73}, "O31": {"Vzz_1e21_V_per_m2": 9.42, "asymmetry": 0.1, "Vzz_axis": "at 14° to its shortest bond (to Si)", "isotope": "17O", "quadrupole_coupling_size_MHz": 5.83, "highest_NQR_line_MHz": 1.75}, "O32": {"Vzz_1e21_V_per_m2": 9.35, "asymmetry": 0.16, "Vzz_axis": "at 15° to its shortest bond (to Si)", "isotope": "17O", "quadrupole_coupling_size_MHz": 5.78, "highest_NQR_line_MHz": 1.73}, "O33": {"Vzz_1e21_V_per_m2": 9.54, "asymmetry": 0.12, "Vzz_axis": "at 13° to its shortest bond (to Si)", "isotope": "17O", "quadrupole_coupling_size_MHz": 5.91, "highest_NQR_line_MHz": 1.77}, "O34": {"Vzz_1e21_V_per_m2": 9.56, "asymmetry": 0.11, "Vzz_axis": "at 13° to its shortest bond (to Si)", "isotope": "17O", "quadrupole_coupling_size_MHz": 5.92, "highest_NQR_line_MHz": 1.77}, "O35": {"Vzz_1e21_V_per_m2": 9.3, "asymmetry": 0.15, "Vzz_axis": "at 15° to its shortest bond (to Si)", "isotope": "17O", "quadrupole_coupling_size_MHz": 5.75, "highest_NQR_line_MHz": 1.72}, "O36": {"Vzz_1e21_V_per_m2": 8.98, "asymmetry": 0.2, "Vzz_axis": "at 19° to its shortest bond (to Si)", "isotope": "17O", "quadrupole_coupling_size_MHz": 5.56, "highest_NQR_line_MHz": 1.65}, "O37": {"Vzz_1e21_V_per_m2": 8.8, "asymmetry": 0.24, "Vzz_axis": "at 21° to its shortest bond (to Si)", "isotope": "17O", "quadrupole_coupling_size_MHz": 5.44, "highest_NQR_line_MHz": 1.61}, "O38": {"Vzz_1e21_V_per_m2": 9.14, "asymmetry": 0.21, "Vzz_axis": "at 17° to its shortest bond (to Si)", "isotope": "17O", "quadrupole_coupling_size_MHz": 5.66, "highest_NQR_line_MHz": 1.68}, "O39": {"Vzz_1e21_V_per_m2": 8.92, "asymmetry": 0.25, "Vzz_axis": "at 19° to its shortest bond (to Si)", "isotope": "17O", "quadrupole_coupling_size_MHz": 5.52, "highest_NQR_line_MHz": 1.64}, "O40": {"Vzz_1e21_V_per_m2": 8.84, "asymmetry": 0.24, "Vzz_axis": "at 21° to its shortest bond (to Si)", "isotope": "17O", "quadrupole_coupling_size_MHz": 5.47, "highest_NQR_line_MHz": 1.62}, "O41": {"Vzz_1e21_V_per_m2": 8.99, "asymmetry": 0.21, "Vzz_axis": "at 19° to its shortest bond (to Si)", "isotope": "17O", "quadrupole_coupling_size_MHz": 5.56, "highest_NQR_line_MHz": 1.65}, "O42": {"Vzz_1e21_V_per_m2": 9.33, "asymmetry": 0.16, "Vzz_axis": "at 15° to its shortest bond (to Si)", "isotope": "17O", "quadrupole_coupling_size_MHz": 5.78, "highest_NQR_line_MHz": 1.72}, "O43": {"Vzz_1e21_V_per_m2": 9.58, "asymmetry": 0.11, "Vzz_axis": "at 13° to its shortest bond (to Si)", "isotope": "17O", "quadrupole_coupling_size_MHz": 5.93, "highest_NQR_line_MHz": 1.77}, "O44": {"Vzz_1e21_V_per_m2": 9.23, "asymmetry": 0.17, "Vzz_axis": "at 17° to its shortest bond (to Si)", "isotope": "17O", "quadrupole_coupling_size_MHz": 5.71, "highest_NQR_line_MHz": 1.7}, "O45": {"Vzz_1e21_V_per_m2": 9.75, "asymmetry": 0.08, "Vzz_axis": "towards a neighbouring Si", "isotope": "17O", "quadrupole_coupling_size_MHz": 6.04, "highest_NQR_line_MHz": 1.81}, "O46": {"Vzz_1e21_V_per_m2": 9.29, "asymmetry": 0.18, "Vzz_axis": "at 15° to its shortest bond (to Si)", "isotope": "17O", "quadrupole_coupling_size_MHz": 5.75, "highest_NQR_line_MHz": 1.71}, "O47": {"Vzz_1e21_V_per_m2": 9.26, "asymmetry": 0.19, "Vzz_axis": "at 16° to its shortest bond (to Si)", "isotope": "17O", "quadrupole_coupling_size_MHz": 5.73, "highest_NQR_line_MHz": 1.71}, "O48": {"Vzz_1e21_V_per_m2": 9.69, "asymmetry": 0.07, "Vzz_axis": "towards a neighbouring Si", "isotope": "17O", "quadrupole_coupling_size_MHz": 6.0, "highest_NQR_line_MHz": 1.8}}}, "structure": {"cell": {"a": 8.614, "b": 8.653, "c": 16.478, "alpha": 91.14, "beta": 90.11, "gamma": 119.79}, "sites": [["Si", "1a", 0, 0, 0], ["Si", "1a", 0.0088, 0.3514, 0.5942], ["Si", "1a", 0.0187, 0.3397, 0.0716], ["Si", "1a", 0.0308, 0.024, 0.5396], ["Si", "1a", 0.291, 0.0083, 0.2597], ["Si", "1a", 0.2974, 0.6857, 0.3318], ["Si", "1a", 0.3263, 0.6816, 0.8344], ["Si", "1a", 0.3334, 0.0289, 0.7813], ["Si", "1a", 0.3309, 0.0062, 0.0718], ["Si", "1a", 0.3404, 0.6811, 0.5188], ["Si", "1a", 0.3618, 0.6782, 0.0213], ["Si", "1a", 0.3751, 0.0256, 0.5933], ["Si", "1a", 0.6367, 0.6683, 0.7477], ["Si", "1a", 0.6439, 0.3714, 0.8508], ["Si", "1a", 0.6415, 0.3351, 0.3139], ["Si", "1a", 0.6561, 0.7002, 0.2923], ["Si", "1a", 0.6761, 0.6625, 0.5602], ["Si", "1a", 0.6782, 0.3665, 0.0387], ["Si", "1a", 0.6874, 0.3321, 0.5014], ["Si", "1a", 0.695, 0.7016, 0.1048], ["Si", "1a", 0.9663, 0.3547, 0.7808], ["Si", "1a", 0.9669, 1.0022, 0.8126], ["Si", "1a", 0.9815, 0.3415, 0.2582], ["Si", "1a", 0.9881, 0.0307, 0.3524], ["O", "1a", 0.0228, 0.2074, 0.8001], ["O", "1a", 0.0303, 0.3102, 0.1673], ["O", "1a", 0.0613, 0.069, 0.4446], ["O", "1a", 0.0663, 0.2, 0.5906], ["O", "1a", 0.0652, 0.2064, 0.0215], ["O", "1a", 0.1038, 0.9684, 0.2983], ["O", "1a", 0.1113, 0.5452, 0.2879], ["O", "1a", 0.1169, 0.5455, 0.8172], ["O", "1a", 0.1239, 0.9686, 0.7796], ["O", "1a", 0.16, 0.5422, 0.0488], ["O", "1a", 0.1697, 0.9636, 0.5706], ["O", "1a", 0.1661, 0.9652, 0.0116], ["O", "1a", 0.1771, 0.5408, 0.5723], ["O", "1a", 0.2592, 0.9676, 0.1635], ["O", "1a", 0.2683, 0.6808, 0.4285], ["O", "1a", 0.3577, 0.8822, 0.2997], ["O", "1a", 0.3646, 0.8824, 0.8257], ["O", "1a", 0.3818, 0.6589, 0.925], ["O", "1a", 0.4066, 0.0527, 0.6899], ["O", "1a", 0.4101, 0.8791, 0.0451], ["O", "1a", 0.4212, 0.8755, 0.5617], ["O", "1a", 0.4412, 0.2156, 0.8315], ["O", "1a", 0.4418, 0.6388, 0.7702], ["O", "1a", 0.4416, 0.2135, 0.2775], ["O", "1a", 0.4491, 0.635, 0.31], ["O", "1a", 0.4851, 0.2111, 0.0662], ["O", "1a", 0.4971, 0.6306, 0.5136], ["O", "1a", 0.5064, 0.2109, 0.5505], ["O", "1a", 0.4972, 0.6312, 0.0676], ["O", "1a", 0.6316, 0.6104, 0.654], ["O", "1a", 0.6523, 0.2819, 0.4061], ["O", "1a", 0.6679, 0.4193, 0.9464], ["O", "1a", 0.688, 0.5487, 0.8032], ["O", "1a", 0.6949, 0.5412, 0.3118], ["O", "1a", 0.7013, 0.7568, 0.199], ["O", "1a", 0.745, 0.5386, 0.5175], ["O", "1a", 0.7402, 0.5415, 0.0963], ["O", "1a", 0.7785, 0.3016, 0.8231], ["O", "1a", 0.7773, 0.3012, 0.2589], ["O", "1a", 0.7818, 0.8722, 0.3495], ["O", "1a", 0.7856, 0.8755, 0.7617], ["O", "1a", 0.8205, 0.2984, 0.0471], ["O", "1a", 0.8295, 0.8675, 0.5543], ["O", "1a", 0.846, 0.2975, 0.5306], ["O", "1a", 0.8381, 0.8753, 0.0582], ["O", "1a", 0.9315, 0.9543, 0.9072], ["O", "1a", 0.9445, 0.3661, 0.6842], ["O", "1a", 1.0069, 0.212, 0.3185]], "relaxed_in": "r²SCAN", "starting_structure": "a calculated one from the Materials Project"}, "ground_state": {"method": "r²SCAN", "program": "dft", "energy_above_hull_meV_per_atom": 7, "magnetic_order": "none"}, "notes_on_the_results": {"notes": ["By Löwdin's projections, O13's p orbital along the axis of Vzz holds 1.59 electrons, and the two across it 1.82 each on average; O45's p orbital along the axis of Vzz holds 1.60 electrons, and the two across it 1.82 each on average; O48's p orbital along the axis of Vzz holds 1.59 electrons, and the two across it 1.82 each on average. These counts move charge from anions to cations, so they compare only between sites with like neighbours, and to about 0.03 electron. In our tests such counts followed large changes of a gradient, but not always those of about 10%.", "Where the asymmetry is near 1, Vzz's sign and axis say little.", "The remaining notes are on the crystal's structure and ground state.", "The crystal lies 7 meV per atom above another structure of this formula, a measured one (COD 9005017) in space group P3_221."]}, "run_times": {"this_property": ["r²SCAN single point with electric field gradients (72 atoms, 50 k-points): 74 s on 16 vCPUs (AMD EPYC).", "r²SCAN single point (72 atoms, 50 k-points): 2.4 min on 16 vCPUs (AMD EPYC).", "Together these used 59 vCPU-minutes."]}}